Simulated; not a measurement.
{"formula": "LaMgZn11", "space_group": "C2/m", "property": "orbital make-up of the electronic states", "method": {"name": "r²SCAN, with Löwdin's projections of the states", "program": "our DFT code", "known_error": "In our tests on 61 crystals, our DFT code and VASP agreed within 0.05 eV on a centre and 1 point on a share nine times in ten, but another choice of orbitals often changes a share by 10 to 60% of itself, and typically moves a centre by 0.1 eV, or by 0.3 for an early metal's d and 0.7 for a metal's p."}, "notes": ["Our DFT code projects the states on free atoms' orbitals, made orthogonal by Löwdin's method, and our own script averages over energy, so counts and shares are approximate.", "A shell's centre is the mean energy of the middle 80% of its filled states, over all its element's atoms, and its marks are the means around their 10% and 90% points. Its count includes its share of the bonds, so a formally empty shell has one too.", "In our tests against measurement (in arXiv:1505.05245 and arXiv:2007.11150), r²SCAN put the d states of Zn and Cd 1.6 to 3.2 eV too high.", "Energies are from the Fermi level, and states are counted down to −12 eV, or −17 for La 5d and Zn 3d. A shell may have gaps between its marks, so its centre is a mean and needn't be a level. Weight in a distant band can pull a mark far out, and the centre too.", "Densities of states are of both spins, and are converged to about 5%, except beside narrow peaks and in dips. Those at the Fermi level are averaged over about 0.1 eV, so beside a steep edge they take in its tail.", "The d shell of La is wide enough to take in part of the neighbours' states, so its weight in the filled states and at the Fermi level can be too high.", "The f shell of La is empty in the free atom, so its count is mixed in from other states, and its weight in the filled states and at the Fermi level depends much on the projection."], "caution": "Some of these results are doubtful; see the notes after them.", "values": {"filled_shells": {"La 5d": {"electrons_per_atom": 3.5, "centre_eV": -2.05, "lower_mark_eV": -6.4, "upper_mark_eV": -0.4}, "La 4f": {"electrons_per_atom": 0.2, "centre_eV": -1.71, "lower_mark_eV": -6.1, "upper_mark_eV": -0.2}, "Zn 3d": {"electrons_per_atom": 10.0, "centre_eV": -7.65, "lower_mark_eV": -8.3, "upper_mark_eV": -7.1}}, "states_at_the_fermi_level_per_eV_per_atom": 0.21, "mean_states_per_eV_per_atom_in_ranges_from_the_fermi_level": {"−1.5 to 0 eV": 0.35, "−0.3 to 0 eV": 0.25, "0 to 0.3 eV": 0.21, "0 to 1.5 eV": 0.27}, "shares_at_the_fermi_level_percent": {"La 5d": 21, "La 4f": 3, "Zn 3d": 2, "the rest": 74}, "states_at_the_fermi_level_per_eV_per_atom_of_its_element": {"La 5d": 0.57, "La 4f": 0.077, "Zn 3d": 0.004}}, "structure": {"cell": {"a": 5.274, "b": 12.651, "c": 6.858, "beta": 112.23}, "sites": [["La", "2a", 0, 0, 0], ["Mg", "2c", 0, 0, 0.5], ["Zn", "2d", 0, 0.5, 0.5], ["Zn", "4e", 0.25, 0.25, 0], ["Zn", "8j", 0.1044, 0.3851, 0.2217], ["Zn", "8j", 0.1847, 0.1804, 0.3541]], "relaxed_in": "r²SCAN", "starting_structure": "a calculated one from the Alexandria database"}, "ground_state": {"method": "r²SCAN", "program": "our DFT code", "energy_above_hull_meV_per_atom": 69, "magnetic_order": "none"}, "notes_on_the_results": {"notes": ["Within 1.5 eV of the Fermi level the density of states, per eV and atom and averaged over about 0.1 eV, is highest (0.43) at −0.85 eV. Within 1.5 eV of the Fermi level it is lowest (0.20) at +0.10 eV.", "The rest of the states lies in shells that aren't named, such as most elements' outer s, or in no orbital, as between the atoms. At the Fermi level it is so large that the named shells are a poor description. Most metals' empty p shells aren't projected on, so their neighbours' counts and shares take in part of that weight."]}, "run_times": {"this_property": ["Our DFT code, r²SCAN single point with density of states (13 atoms, 384 k-points, 2,475-point k-mesh for the density of states): 76 s on 16 vCPUs (AMD EPYC)."]}}